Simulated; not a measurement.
{"formula": "Sr2PdBi3", "space_group": "Pmm2", "property": "Bader charges", "method": {"name": "r²SCAN+rVV10, with Bader's analysis of the density", "program": "our DFT code", "known_error": "In our tests on over 100 crystals, our DFT code's and VASP's mean charges of an element differed by 0.01 e in the median, and by about 0.3 e at most, in perchlorates, where our DFT code's match a calculation with all the electrons."}, "notes": ["Sites are numbered by element in the order of the structure's list, and are given only where an element's atoms differ by 0.05 e or more.", "A Bader charge is not an oxidation state: in a salt it's usually smaller, and in an alloy it also counts how the atoms share the space.", "Our own script averages the atoms' charges, and gives any maximum of the density on a bond between two like atoms of a non-metal or metalloid to those atoms.", "Electrons between the atoms, as in an electride, count as an atom's unless the density has a maximum there.", "The values leave out spin–orbit coupling."], "values": {"mean_charges_e": {"Sr": 1.42, "Pd": -0.8, "Bi": -0.68}, "charges_of_unlike_sites_e": {"Bi1": -0.6, "Bi2": -0.76, "Bi3": -0.67}, "mean_basin_volumes_Å3": {"Sr": 21.7, "Pd": 28.9, "Bi": 40.9}}, "structure": {"cell": {"a": 4.508, "b": 4.897, "c": 8.833}, "sites": [["Sr", "1a", 0, 0, 0], ["Sr", "1b", 0, 0.5, 0.4641], ["Pd", "1c", 0.5, 0, 0.2882], ["Bi", "1c", 0.5, 0, 0.5922], ["Bi", "1d", 0.5, 0.5, 0.1686], ["Bi", "1d", 0.5, 0.5, 0.8065]], "relaxed_in": "r²SCAN+rVV10", "starting_structure": "a calculated one from the Alexandria database"}, "ground_state": {"method": "r²SCAN+rVV10", "program": "our DFT code", "energy_above_hull_meV_per_atom": 116, "magnetic_order": "none"}, "run_times": {"this_property": ["Our DFT code, r²SCAN+rVV10 single point with Bader charges (6 atoms, 448 k-points): 54 s on 4 vCPUs (Intel Xeon)."]}}